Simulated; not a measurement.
{"material": "amorphous Be₀.₅Ta₀.₅O₁.₅N₀.₁₇ on GaN", "family": "amorphous insulators on GaN and silicon carbide", "design": {"channel": "GaN", "host": "Be", "guest": "Ta", "share": 0.5, "nitrogen": 0.1}, "what": "one periodic stack of amorphous Be₀.₅Ta₀.₅O₁.₅N₀.₁₇ and GaN(0001), with two interfaces", "formula": "Be22Ga120Ta22H18N128O74", "method": "Quenched from the melt with the learned potential PET-MAD, and partly relaxed in r²SCAN with the channel's inner planes held. The barriers use this stack's line-up, HSE06 edges for the channel, and dielectric-dependent PBE0 edges for the vibrating glass. The channel is two mirrored halves, whose backs are capped with hydrogen and face each other across a gap.", "check_against_measurements": {"summary": "Barriers for holes were compared with 18 photoemission values from three groups, mostly of simple oxides on GaN. A change of insulator within one group's values was 0.63 eV off, against 1.03 eV for predicting no change, but among the metal oxides alone it was hardly better than predicting no change. Barriers for electrons failed the same check (1.6 eV off, no better than no change), and oxynitrides, the interface's own dipole and the other properties are unchecked.", "properties": {"barrier for holes": {"bar": "missed, with an error in a change of 0.63 eV, where 0.5 was allowed and predicting no change gives 1.03", "least_change_taken_as_resolved": "0.65 eV"}}, "failed": {"barrier for electrons": "an error in a change of 1.63 eV, against a bar of 0.50 and 1.60 for predicting no change"}}, "known_limit": "Against 12 measured cases on GaN and SiC, ten of this method's conduction edges were within about 0.8 eV, as often high as low. MgO's was about 3 eV too low, and that of an oxide of Al and Ti 1.5 eV too high. So a change in the barrier for electrons between insulators was no better than predicting none.", "caveats": ["By our own rule, a cell is partly crystallised if its cations' strongest Bragg peak is over half a perfect crystal's. Glassy ones have 0.15 to 0.4 of it, and some lie between.", "The hybrid's gaps of these glasses can miss those of real films by about 2 eV either way. Silica's is 9.9 eV against a measured 8.9 (Afanas'ev and Stesmans, 2000), and MgO's barriers on GaN are 2.3 eV for holes and 0.1 for electrons, against a measured 1.2 and 2.8 (Supardan and colleagues, 2019)."], "against_photoemission": "This very pair wasn't compared. In the check's Ta₂O₅ on GaN, the insulator's conduction edge over the channel's valence edge is 0.78 eV above one group's measured value, and the barrier for holes is 0.44 eV above one group's measured value. Nitrogen moves the valence edge, and this design may miss by another amount.", "quench_ps": 13.8, "partly_crystallised": false, "strongest_bragg_peak_of_the_cations": 0.18, "barriers_ev": {"electrons": 1.172, "holes": 0.977}, "r2scan_gap_at_one_k_point_ev": 1.994, "largest_force_left_ev_angstrom": 0.05, "structure_from_learned_potential": {"lattice_angstrom": [[9.567, 5.524, 0.0], [-9.567, 5.524, 0.0], [0.0, 0.0, 45.783]], "sites_fractional": [["Ga", 0.0035, 0.5115, 0.6109], ["Ga", 0.1657, 0.8382, 0.6103], ["Ga", 0.992, 0.9929, 0.6144], ["Ga", 0.1648, 0.3374, 0.6119], ["Ga", 0.3375, 0.6722, 0.6104], ["Ga", 0.3388, 0.1739, 0.6137], ["Ga", 0.5017, 0.5022, 0.6116], ["Ga", 0.6653, 0.8372, 0.6111], ["Ga", 0.4936, 0.0031, 0.6156], ["Ga", 0.6722, 0.3368, 0.6109], ["Ga", 0.8342, 0.6699, 0.6118], ["Ga", 0.8347, 0.1678, 0.6137], ["N", 0.1734, 0.6754, 0.597], ["N", 0.3357, 0.0073, 0.5984], ["N", 0.1639, 0.1661, 0.6018], ["N", 0.3344, 0.5022, 0.5982], ["N", 0.4993, 0.8413, 0.5986], ["N", 0.5041, 0.3366, 0.5981], ["N", 0.6672, 0.6704, 0.5988], ["N", 0.8336, 0.0034, 0.5981], ["N", 0.6649, 0.1634, 0.6004], ["N", 0.8352, 0.5059, 0.597], ["N", 0.9972, 0.8341, 0.5974], ["N", 0.9968, 0.3373, 0.599], ["Ga", 0.1676, 0.6679, 0.5551], ["Ga", 0.3348, 0.0014, 0.5562], ["Ga", 0.1661, 0.1656, 0.5572], ["Ga", 0.3336, 0.5002, 0.5556], ["Ga", 0.4999, 0.8353, 0.556], ["Ga", 0.5004, 0.3333, 0.5558], ["Ga", 0.6671, 0.6671, 0.556], ["Ga", 0.8339, 0.0008, 0.5561], ["Ga", 0.6661, 0.165, 0.5569], ["Ga", 0.8336, 0.5011, 0.5552], ["Ga", 0.9992, 0.8335, 0.5555], ["Ga", 0.9988, 0.3333, 0.5562], ["N", 0.0, 0.5, 0.5421], ["N", 0.1667, 0.8333, 0.5421], ["N", 0.0, 0.0, 0.5421], ["N", 0.1667, 0.3333, 0.5421], ["N", 0.3333, 0.6667, 0.5421], ["N", 0.3333, 0.1667, 0.5421], ["N", 0.5, 0.5, 0.5421], ["N", 0.6667, 0.8333, 0.5421], ["N", 0.5, 0.0, 0.5421], ["N", 0.6667, 0.3333, 0.5421], ["N", 0.8333, 0.6667, 0.5421], ["N", 0.8333, 0.1667, 0.5421], ["Ga", 0.0, 0.5, 0.4994], ["Ga", 0.1667, 0.8333, 0.4994], ["Ga", 0.0, 0.0, 0.4994], ["Ga", 0.1667, 0.3333, 0.4994], ["Ga", 0.3333, 0.6667, 0.4994], ["Ga", 0.3333, 0.1667, 0.4994], ["Ga", 0.5, 0.5, 0.4994], ["Ga", 0.6667, 0.8333, 0.4994], ["Ga", 0.5, 0.0, 0.4994], ["Ga", 0.6667, 0.3333, 0.4994], ["Ga", 0.8333, 0.6667, 0.4994], ["Ga", 0.8333, 0.1667, 0.4994], ["N", 0.1667, 0.6667, 0.4854], ["N", 0.3333, 1.0, 0.4854], ["N", 0.1667, 0.1667, 0.4854], ["N", 0.3333, 0.5, 0.4854], ["N", 0.5, 0.8333, 0.4854], ["N", 0.5, 0.3333, 0.4854], ["N", 0.6667, 0.6667, 0.4854], ["N", 0.8333, 1.0, 0.4854], ["N", 0.6667, 0.1667, 0.4854], ["N", 0.8333, 0.5, 0.4854], ["N", 0.0, 0.8333, 0.4854], ["N", 1.0, 0.3333, 0.4854], ["Ga", 0.1667, 0.6667, 0.4427], ["Ga", 0.3333, 1.0, 0.4427], ["Ga", 0.1667, 0.1667, 0.4427], ["Ga", 0.3333, 0.5, 0.4427], ["Ga", 0.5, 0.8333, 0.4427], ["Ga", 0.5, 0.3333, 0.4427], ["Ga", 0.6667, 0.6667, 0.4427], ["Ga", 0.8333, 1.0, 0.4427], ["Ga", 0.6667, 0.1667, 0.4427], ["Ga", 0.8333, 0.5, 0.4427], ["Ga", 0.0, 0.8333, 0.4427], ["Ga", 1.0, 0.3333, 0.4427], ["N", 0.0, 0.5, 0.4287], ["N", 0.1667, 0.8333, 0.4287], ["N", 0.0, 0.0, 0.4287], ["N", 0.1667, 0.3333, 0.4287], ["N", 0.3333, 0.6667, 0.4287], ["N", 0.3333, 0.1667, 0.4287], ["N", 0.5, 0.5, 0.4287], ["N", 0.6667, 0.8333, 0.4287], ["N", 0.5, 0.0, 0.4287], ["N", 0.6667, 0.3333, 0.4287], ["N", 0.8333, 0.6667, 0.4287], ["N", 0.8333, 0.1667, 0.4287], ["Ga", 0.0, 0.5, 0.3859], ["Ga", 0.1667, 0.8333, 0.3859], ["Ga", 0.0, 0.0, 0.3859], ["Ga", 0.1667, 0.3333, 0.3859], ["Ga", 0.3333, 0.6667, 0.3859], ["Ga", 0.3333, 0.1667, 0.3859], ["Ga", 0.5, 0.5, 0.3859], ["Ga", 0.6667, 0.8333, 0.3859], ["Ga", 0.5, 0.0, 0.3859], ["Ga", 0.6667, 0.3333, 0.3859], ["Ga", 0.8333, 0.6667, 0.3859], ["Ga", 0.8333, 0.1667, 0.3859], ["N", 0.1667, 0.6667, 0.3719], ["N", 0.3333, 1.0, 0.3719], ["N", 0.1667, 0.1667, 0.3719], ["N", 0.3333, 0.5, 0.3719], ["N", 0.5, 0.8333, 0.3719], ["N", 0.5, 0.3333, 0.3719], ["N", 0.6667, 0.6667, 0.3719], ["N", 0.8333, 1.0, 0.3719], ["N", 0.6667, 0.1667, 0.3719], ["N", 0.8333, 0.5, 0.3719], ["N", 0.0, 0.8333, 0.3719], ["N", 1.0, 0.3333, 0.3719], ["H", 0.3333, 1.0, 0.3497], ["H", 0.1667, 0.1667, 0.3497], ["H", 0.3333, 0.5, 0.3497], ["H", 0.5, 0.8333, 0.3497], ["H", 0.6667, 0.6667, 0.3497], ["H", 0.6667, 0.1667, 0.3497], ["H", 0.8333, 0.5, 0.3497], ["H", 0.0, 0.8333, 0.3497], ["H", 1.0, 0.3333, 0.3497], ["Ga", 0.993, 0.4917, 0.9986], ["Ga", 0.1653, 0.826, 0.0019], ["Ga", 0.0024, 0.0007, 0.9986], ["Ga", 0.1651, 0.3276, 0.0005], ["Ga", 0.3313, 0.6631, 0.0012], ["Ga", 0.3304, 0.16, 0.0025], ["Ga", 0.4979, 0.4948, 0.003], ["Ga", 0.665, 0.8315, 0.9965], ["Ga", 0.4981, 0.9975, 0.0009], ["Ga", 0.661, 0.3274, 0.9978], ["Ga", 0.8259, 0.6619, 0.0037], ["Ga", 0.8273, 0.1632, 0.9946], ["N", 0.1608, 0.6567, 0.014], ["N", 0.3304, 0.9921, 0.0152], ["N", 0.1645, 0.1623, 0.0153], ["N", 0.3292, 0.4945, 0.0148], ["N", 0.4999, 0.8313, 0.0138], ["N", 0.4987, 0.3283, 0.0148], ["N", 0.6615, 0.6677, 0.0149], ["N", 0.8326, 0.9988, 0.0111], ["N", 0.6664, 0.1653, 0.0135], ["N", 0.8272, 0.4939, 0.0137], ["N", 0.9987, 0.8317, 0.0145], ["N", 0.9954, 0.3251, 0.0123], ["Ga", 0.1655, 0.6645, 0.0567], ["Ga", 0.3334, 0.9988, 0.0574], ["Ga", 0.1659, 0.1659, 0.0572], ["Ga", 0.3323, 0.499, 0.0571], ["Ga", 0.501, 0.8334, 0.0563], ["Ga", 0.501, 0.3327, 0.057], ["Ga", 0.6659, 0.6683, 0.0571], ["Ga", 0.8331, 0.0004, 0.0548], ["Ga", 0.6678, 0.1671, 0.0559], ["Ga", 0.8324, 0.4981, 0.0564], ["Ga", 0.0004, 0.8345, 0.0569], ["Ga", 0.9985, 0.3312, 0.0555], ["N", 0.0, 0.5, 0.0707], ["N", 0.1667, 0.8333, 0.0707], ["N", 0.0, 0.0, 0.0707], ["N", 0.1667, 0.3333, 0.0707], ["N", 0.3333, 0.6667, 0.0707], ["N", 0.3333, 0.1667, 0.0707], ["N", 0.5, 0.5, 0.0707], ["N", 0.6667, 0.8333, 0.0707], ["N", 0.5, 0.0, 0.0707], ["N", 0.6667, 0.3333, 0.0707], ["N", 0.8333, 0.6667, 0.0707], ["N", 0.8333, 0.1667, 0.0707], ["Ga", 0.0, 0.5, 0.1135], ["Ga", 0.1667, 0.8333, 0.1135], ["Ga", 0.0, 0.0, 0.1135], ["Ga", 0.1667, 0.3333, 0.1135], ["Ga", 0.3333, 0.6667, 0.1135], ["Ga", 0.3333, 0.1667, 0.1135], ["Ga", 0.5, 0.5, 0.1135], ["Ga", 0.6667, 0.8333, 0.1135], ["Ga", 0.5, 0.0, 0.1135], ["Ga", 0.6667, 0.3333, 0.1135], ["Ga", 0.8333, 0.6667, 0.1135], ["Ga", 0.8333, 0.1667, 0.1135], ["N", 0.1667, 0.6667, 0.1274], ["N", 0.3333, 1.0, 0.1274], ["N", 0.1667, 0.1667, 0.1274], ["N", 0.3333, 0.5, 0.1274], ["N", 0.5, 0.8333, 0.1274], ["N", 0.5, 0.3333, 0.1274], ["N", 0.6667, 0.6667, 0.1274], ["N", 0.8333, 1.0, 0.1274], ["N", 0.6667, 0.1667, 0.1274], ["N", 0.8333, 0.5, 0.1274], ["N", 0.0, 0.8333, 0.1274], ["N", 1.0, 0.3333, 0.1274], ["Ga", 0.1667, 0.6667, 0.1702], ["Ga", 0.3333, 1.0, 0.1702], ["Ga", 0.1667, 0.1667, 0.1702], ["Ga", 0.3333, 0.5, 0.1702], ["Ga", 0.5, 0.8333, 0.1702], ["Ga", 0.5, 0.3333, 0.1702], ["Ga", 0.6667, 0.6667, 0.1702], ["Ga", 0.8333, 1.0, 0.1702], ["Ga", 0.6667, 0.1667, 0.1702], ["Ga", 0.8333, 0.5, 0.1702], ["Ga", 0.0, 0.8333, 0.1702], ["Ga", 1.0, 0.3333, 0.1702], ["N", 0.0, 0.5, 0.1842], ["N", 0.1667, 0.8333, 0.1842], ["N", 0.0, 0.0, 0.1842], ["N", 0.1667, 0.3333, 0.1842], ["N", 0.3333, 0.6667, 0.1842], ["N", 0.3333, 0.1667, 0.1842], ["N", 0.5, 0.5, 0.1842], ["N", 0.6667, 0.8333, 0.1842], ["N", 0.5, 0.0, 0.1842], ["N", 0.6667, 0.3333, 0.1842], ["N", 0.8333, 0.6667, 0.1842], ["N", 0.8333, 0.1667, 0.1842], ["Ga", 0.0, 0.5, 0.2269], ["Ga", 0.1667, 0.8333, 0.2269], ["Ga", 0.0, 0.0, 0.2269], ["Ga", 0.1667, 0.3333, 0.2269], ["Ga", 0.3333, 0.6667, 0.2269], ["Ga", 0.3333, 0.1667, 0.2269], ["Ga", 0.5, 0.5, 0.2269], ["Ga", 0.6667, 0.8333, 0.2269], ["Ga", 0.5, 0.0, 0.2269], ["Ga", 0.6667, 0.3333, 0.2269], ["Ga", 0.8333, 0.6667, 0.2269], ["Ga", 0.8333, 0.1667, 0.2269], ["N", 0.1667, 0.6667, 0.2409], ["N", 0.3333, 1.0, 0.2409], ["N", 0.1667, 0.1667, 0.2409], ["N", 0.3333, 0.5, 0.2409], ["N", 0.5, 0.8333, 0.2409], ["N", 0.5, 0.3333, 0.2409], ["N", 0.6667, 0.6667, 0.2409], ["N", 0.8333, 1.0, 0.2409], ["N", 0.6667, 0.1667, 0.2409], ["N", 0.8333, 0.5, 0.2409], ["N", 0.0, 0.8333, 0.2409], ["N", 1.0, 0.3333, 0.2409], ["H", 0.3333, 1.0, 0.2632], ["H", 0.1667, 0.1667, 0.2632], ["H", 0.3333, 0.5, 0.2632], ["H", 0.5, 0.8333, 0.2632], ["H", 0.6667, 0.6667, 0.2632], ["H", 0.6667, 0.1667, 0.2632], ["H", 0.8333, 0.5, 0.2632], ["H", 0.0, 0.8333, 0.2632], ["H", 1.0, 0.3333, 0.2632], ["Ta", 0.0283, 0.0193, 0.7188], ["O", 0.1682, 0.0461, 0.7439], ["Ta", 0.3599, 0.0962, 0.8186], ["N", 0.7938, 0.6658, 0.7556], ["O", 0.4648, 0.6351, 0.8471], ["O", 0.3681, 0.7894, 0.7638], ["Ta", 0.3782, 0.1947, 0.7493], ["Ta", 0.0695, 0.744, 0.8384], ["O", 0.4249, 0.5698, 0.7968], ["O", 0.5058, 0.0109, 0.9603], ["O", 0.7816, 0.1454, 0.9544], ["O", 0.408, 0.1679, 0.7092], ["O", 0.9056, 0.7637, 0.8505], ["O", 0.4001, 0.2819, 0.8077], ["O", 0.6377, 0.1892, 0.9078], ["Be", 0.3769, 0.2583, 0.8785], ["O", 0.3921, 0.3908, 0.862], ["O", 0.5088, 0.0637, 0.8219], ["Ta", 0.8551, 0.5084, 0.6729], ["O", 0.1904, 0.929, 0.8154], ["O", 0.3433, 0.6562, 0.9615], ["Be", 0.4996, 0.7843, 0.667], ["O", 0.3591, 0.1308, 0.8594], ["O", 0.3499, 0.676, 0.6525], ["O", 0.8248, 0.6885, 0.964], ["O", 0.8611, 0.2454, 0.7417], ["O", 0.0763, 0.7225, 0.7552], ["Be", 0.9258, 0.8147, 0.6691], ["Ta", 0.7392, 0.4974, 0.7379], ["Ta", 0.4717, 0.1396, 0.9357], ["O", 0.1673, 0.6697, 0.8133], ["Be", 0.3172, 0.975, 0.878], ["O", 0.5578, 0.36, 0.7523], ["O", 0.8498, 0.1329, 0.654], ["Ta", 0.8198, 0.3397, 0.9303], ["Ta", 0.8294, 0.0917, 0.7658], ["O", 0.3844, 0.2364, 0.9115], ["O", 0.163, 0.3795, 0.651], ["Ta", 0.4741, 0.4732, 0.8237], ["O", 0.9477, 0.1154, 0.7959], ["O", 0.3149, 0.444, 0.9147], ["O", 0.3864, 0.2026, 0.6536], ["Be", 0.6381, 0.0641, 0.8917], ["Ta", 0.2036, 0.3796, 0.732], ["O", 0.1463, 0.8892, 0.8694], ["N", 0.666, 0.4532, 0.6964], ["O", 0.9396, 0.3487, 0.9], ["O", 0.9243, 0.0106, 0.8492], ["O", 0.7988, 0.9814, 0.6994], ["O", 0.9601, 0.8325, 0.7029], ["O", 0.9486, 0.3856, 0.6871], ["Be", 0.9509, 0.3979, 0.7551], ["O", 0.9334, 0.6704, 0.8068], ["O", 0.1604, 0.8998, 0.6472], ["O", 0.6425, 0.8476, 0.6507], ["O", 0.5195, 0.8637, 0.6957], ["Ta", 0.1868, 0.657, 0.7729], ["O", 0.3405, 0.6964, 0.8995], ["Be", 0.5458, 0.0062, 0.6835], ["O", 0.3584, 0.9755, 0.9118], ["Ta", 0.4763, 0.3642, 0.6816], ["Ta", 0.2063, 0.1755, 0.9385], ["O", 0.7313, 0.3573, 0.6489], ["O", 0.5876, 0.937, 0.9128], ["O", 0.2847, 0.3056, 0.7571], ["N", 0.0385, 0.0007, 0.956], ["O", 0.9301, 0.593, 0.7104], ["Be", 0.9033, 0.9863, 0.8158], ["O", 0.8765, 0.9488, 0.7504], ["Ta", 0.5144, 0.9709, 0.7818], ["O", 0.9444, 0.4433, 0.9603], ["O", 0.1327, 0.7898, 0.9619], ["N", 0.4098, 0.0687, 0.7726], ["N", 0.039, 0.5749, 0.6503], ["O", 0.3597, 0.3999, 0.7048], ["O", 0.8654, 0.4688, 0.7628], ["O", 0.5097, 0.5053, 0.963], ["O", 0.6842, 0.0325, 0.8613], ["N", 0.0471, 0.2144, 0.7161], ["O", 0.8091, 0.9129, 0.8959], ["Be", 0.6635, 0.8419, 0.9172], ["O", 0.647, 0.8479, 0.956], ["Be", 0.9222, 0.6414, 0.7732], ["Ta", 0.2758, 0.0005, 0.6784], ["O", 0.6621, 0.5636, 0.8229], ["Be", 0.9114, 0.6081, 0.8943], ["Be", 0.4607, 0.6975, 0.8171], ["O", 0.8121, 0.4888, 0.9125], ["Be", 0.0512, 0.7519, 0.7187], ["N", 0.3308, 0.1429, 0.9618], ["Be", 0.6464, 0.9178, 0.716], ["Be", 0.4185, 0.8643, 0.9], ["Ta", 0.8603, 0.1942, 0.6946], ["Be", 0.8138, 0.7054, 0.8204], ["O", 0.45, 0.9968, 0.6573], ["O", 0.2276, 0.5425, 0.7075], ["O", 0.7042, 0.1143, 0.7895], ["O", 0.6383, 0.2999, 0.957], ["Ta", 0.1687, 0.5301, 0.6692], ["O", 0.6719, 0.1358, 0.697], ["O", 0.5686, 0.6825, 0.9094], ["Ta", 0.334, 0.5492, 0.8795], ["O", 0.1779, 0.2988, 0.9606], ["O", 0.1565, 0.0746, 0.686], ["O", 0.4105, 0.9106, 0.8665], ["Ta", 0.9802, 0.9242, 0.88], ["Be", 0.7932, 0.9925, 0.8679], ["Be", 0.8248, 0.8121, 0.7697], ["O", 0.9126, 0.9275, 0.6512], ["O", 0.0055, 0.5939, 0.8688], ["Be", 0.0275, 0.4611, 0.8776], ["O", 0.1599, 0.4699, 0.8637], ["N", 0.1205, 0.4669, 0.7593], ["Ta", 0.4424, 0.5927, 0.9398], ["O", 0.5094, 0.8523, 0.8139], ["O", 0.8235, 0.8375, 0.8027], ["O", 0.204, 0.8507, 0.7036], ["O", 0.1129, 0.0849, 0.8997], ["O", 0.9491, 0.763, 0.9067], ["Be", 0.7949, 0.9584, 0.6635], ["Ta", 0.9906, 0.8121, 0.9471], ["Be", 0.5343, 0.9601, 0.8447], ["O", 0.8507, 0.6657, 0.6533], ["O", 0.6367, 0.9497, 0.7493], ["O", 0.5037, 0.4867, 0.6512], ["Be", 0.6354, 0.9907, 0.9475]]}, "structure_after_r2scan": {"lattice_angstrom": [[9.567, 5.524, 0.0], [-9.567, 5.524, 0.0], [0.0, 0.0, 45.783]], "sites_fractional": [["Ga", 0.0068, 0.5113, 0.6114], ["Ga", 0.1645, 0.8372, 0.6119], ["Ga", 0.9946, 0.9946, 0.614], ["Ga", 0.1668, 0.3364, 0.6117], ["Ga", 0.339, 0.6718, 0.611], ["Ga", 0.3416, 0.1748, 0.6135], ["Ga", 0.5026, 0.5014, 0.6123], ["Ga", 0.6675, 0.8365, 0.6112], ["Ga", 0.4951, 0.0022, 0.6154], ["Ga", 0.6748, 0.3367, 0.6114], ["Ga", 0.8359, 0.6692, 0.6118], ["Ga", 0.8366, 0.167, 0.6138], ["N", 0.1759, 0.6769, 0.5974], ["N", 0.3345, 0.005, 0.5992], ["N", 0.1669, 0.1665, 0.6013], ["N", 0.3363, 0.5023, 0.5983], ["N", 0.5012, 0.8405, 0.5988], ["N", 0.507, 0.3374, 0.5982], ["N", 0.6684, 0.6689, 0.5991], ["N", 0.8349, 0.0028, 0.5979], ["N", 0.6663, 0.1631, 0.6004], ["N", 0.838, 0.5056, 0.5972], ["N", 0.999, 0.8343, 0.5974], ["N", 0.999, 0.3367, 0.599], ["Ga", 0.168, 0.6685, 0.5554], ["Ga", 0.334, 0.0006, 0.5565], ["Ga", 0.1664, 0.1657, 0.557], ["Ga", 0.334, 0.5004, 0.5558], ["Ga", 0.5, 0.8351, 0.5561], ["Ga", 0.5009, 0.3338, 0.5559], ["Ga", 0.6672, 0.6668, 0.5561], ["Ga", 0.834, 0.0007, 0.556], ["Ga", 0.6663, 0.1651, 0.5569], ["Ga", 0.834, 0.5011, 0.5554], ["Ga", 0.9997, 0.8334, 0.5556], ["Ga", 0.999, 0.3334, 0.5562], ["N", 0.0, 0.5, 0.5421], ["N", 0.1667, 0.8333, 0.5421], ["N", 0.0, 0.0, 0.5421], ["N", 0.1667, 0.3333, 0.5421], ["N", 0.3333, 0.6667, 0.5421], ["N", 0.3333, 0.1667, 0.5421], ["N", 0.5, 0.5, 0.5421], ["N", 0.6667, 0.8333, 0.5421], ["N", 0.5, 0.0, 0.5421], ["N", 0.6667, 0.3333, 0.5421], ["N", 0.8333, 0.6667, 0.5421], ["N", 0.8333, 0.1667, 0.5421], ["Ga", 0.0, 0.5, 0.4994], ["Ga", 0.1667, 0.8333, 0.4994], ["Ga", 0.0, 0.0, 0.4994], ["Ga", 0.1667, 0.3333, 0.4994], ["Ga", 0.3333, 0.6667, 0.4994], ["Ga", 0.3333, 0.1667, 0.4994], ["Ga", 0.5, 0.5, 0.4994], ["Ga", 0.6667, 0.8333, 0.4994], ["Ga", 0.5, 0.0, 0.4994], ["Ga", 0.6667, 0.3333, 0.4994], ["Ga", 0.8333, 0.6667, 0.4994], ["Ga", 0.8333, 0.1667, 0.4994], ["N", 0.1667, 0.6667, 0.4854], ["N", 0.3333, 1.0, 0.4854], ["N", 0.1667, 0.1667, 0.4854], ["N", 0.3333, 0.5, 0.4854], ["N", 0.5, 0.8333, 0.4854], ["N", 0.5, 0.3333, 0.4854], ["N", 0.6667, 0.6667, 0.4854], ["N", 0.8333, 1.0, 0.4854], ["N", 0.6667, 0.1667, 0.4854], ["N", 0.8333, 0.5, 0.4854], ["N", 0.0, 0.8333, 0.4854], ["N", 1.0, 0.3333, 0.4854], ["Ga", 0.1667, 0.6667, 0.4427], ["Ga", 0.3333, 1.0, 0.4427], ["Ga", 0.1667, 0.1667, 0.4427], ["Ga", 0.3333, 0.5, 0.4427], ["Ga", 0.5, 0.8333, 0.4427], ["Ga", 0.5, 0.3333, 0.4427], ["Ga", 0.6667, 0.6667, 0.4427], ["Ga", 0.8333, 1.0, 0.4427], ["Ga", 0.6667, 0.1667, 0.4427], ["Ga", 0.8333, 0.5, 0.4427], ["Ga", 0.0, 0.8333, 0.4427], ["Ga", 1.0, 0.3333, 0.4427], ["N", 0.0, 0.5, 0.4287], ["N", 0.1667, 0.8333, 0.4287], ["N", 0.0, 0.0, 0.4287], ["N", 0.1667, 0.3333, 0.4287], ["N", 0.3333, 0.6667, 0.4287], ["N", 0.3333, 0.1667, 0.4287], ["N", 0.5, 0.5, 0.4287], ["N", 0.6667, 0.8333, 0.4287], ["N", 0.5, 0.0, 0.4287], ["N", 0.6667, 0.3333, 0.4287], ["N", 0.8333, 0.6667, 0.4287], ["N", 0.8333, 0.1667, 0.4287], ["Ga", 0.0, 0.5, 0.3859], ["Ga", 0.1667, 0.8333, 0.3859], ["Ga", 0.0, 0.0, 0.3859], ["Ga", 0.1667, 0.3333, 0.3859], ["Ga", 0.3333, 0.6667, 0.3859], ["Ga", 0.3333, 0.1667, 0.3859], ["Ga", 0.5, 0.5, 0.3859], ["Ga", 0.6667, 0.8333, 0.3859], ["Ga", 0.5, 0.0, 0.3859], ["Ga", 0.6667, 0.3333, 0.3859], ["Ga", 0.8333, 0.6667, 0.3859], ["Ga", 0.8333, 0.1667, 0.3859], ["N", 0.1667, 0.6667, 0.3719], ["N", 0.3333, 1.0, 0.3719], ["N", 0.1667, 0.1667, 0.3719], ["N", 0.3333, 0.5, 0.3719], ["N", 0.5, 0.8333, 0.3719], ["N", 0.5, 0.3333, 0.3719], ["N", 0.6667, 0.6667, 0.3719], ["N", 0.8333, 1.0, 0.3719], ["N", 0.6667, 0.1667, 0.3719], ["N", 0.8333, 0.5, 0.3719], ["N", 0.0, 0.8333, 0.3719], ["N", 1.0, 0.3333, 0.3719], ["H", 0.3333, 1.0, 0.3497], ["H", 0.1667, 0.1667, 0.3497], ["H", 0.3333, 0.5, 0.3497], ["H", 0.5, 0.8333, 0.3497], ["H", 0.6667, 0.6667, 0.3497], ["H", 0.6667, 0.1667, 0.3497], ["H", 0.8333, 0.5, 0.3497], ["H", 0.0, 0.8333, 0.3497], ["H", 1.0, 0.3333, 0.3497], ["Ga", 0.9941, 0.4921, 0.999], ["Ga", 0.1648, 0.8265, 0.0017], ["Ga", 0.0038, 0.002, 0.999], ["Ga", 0.1668, 0.3294, 0.0006], ["Ga", 0.3309, 0.6634, 0.0015], ["Ga", 0.3321, 0.1615, 0.0025], ["Ga", 0.499, 0.4977, 0.0031], ["Ga", 0.6629, 0.8317, 0.9986], ["Ga", 0.4989, 0.9985, 0.0003], ["Ga", 0.6631, 0.3291, 0.998], ["Ga", 0.8277, 0.6651, 0.0037], ["Ga", 0.8279, 0.1633, 0.9948], ["N", 0.1608, 0.6577, 0.014], ["N", 0.3311, 0.9928, 0.0148], ["N", 0.1665, 0.1641, 0.0153], ["N", 0.3302, 0.4957, 0.0151], ["N", 0.4979, 0.8325, 0.0145], ["N", 0.5005, 0.3308, 0.0145], ["N", 0.6633, 0.6688, 0.0156], ["N", 0.8332, 0.9992, 0.0115], ["N", 0.6669, 0.1663, 0.0135], ["N", 0.8285, 0.4962, 0.0135], ["N", 0.0002, 0.8334, 0.0149], ["N", 0.9965, 0.3255, 0.0125], ["Ga", 0.1655, 0.6649, 0.0567], ["Ga", 0.3336, 0.9987, 0.0571], ["Ga", 0.1661, 0.1662, 0.0572], ["Ga", 0.3323, 0.4991, 0.0572], ["Ga", 0.5003, 0.8338, 0.0566], ["Ga", 0.5011, 0.3331, 0.0569], ["Ga", 0.6662, 0.6682, 0.0575], ["Ga", 0.8334, 0.0006, 0.0551], ["Ga", 0.6676, 0.167, 0.0558], ["Ga", 0.8324, 0.4985, 0.0564], ["Ga", 0.0006, 0.8346, 0.057], ["Ga", 0.9987, 0.3311, 0.0556], ["N", 0.0, 0.5, 0.0707], ["N", 0.1667, 0.8333, 0.0707], ["N", 0.0, 0.0, 0.0707], ["N", 0.1667, 0.3333, 0.0707], ["N", 0.3333, 0.6667, 0.0707], ["N", 0.3333, 0.1667, 0.0707], ["N", 0.5, 0.5, 0.0707], ["N", 0.6667, 0.8333, 0.0707], ["N", 0.5, 0.0, 0.0707], ["N", 0.6667, 0.3333, 0.0707], ["N", 0.8333, 0.6667, 0.0707], ["N", 0.8333, 0.1667, 0.0707], ["Ga", 0.0, 0.5, 0.1135], ["Ga", 0.1667, 0.8333, 0.1135], ["Ga", 0.0, 0.0, 0.1135], ["Ga", 0.1667, 0.3333, 0.1135], ["Ga", 0.3333, 0.6667, 0.1135], ["Ga", 0.3333, 0.1667, 0.1135], ["Ga", 0.5, 0.5, 0.1135], ["Ga", 0.6667, 0.8333, 0.1135], ["Ga", 0.5, 0.0, 0.1135], ["Ga", 0.6667, 0.3333, 0.1135], ["Ga", 0.8333, 0.6667, 0.1135], ["Ga", 0.8333, 0.1667, 0.1135], ["N", 0.1667, 0.6667, 0.1274], ["N", 0.3333, 1.0, 0.1274], ["N", 0.1667, 0.1667, 0.1274], ["N", 0.3333, 0.5, 0.1274], ["N", 0.5, 0.8333, 0.1274], ["N", 0.5, 0.3333, 0.1274], ["N", 0.6667, 0.6667, 0.1274], ["N", 0.8333, 1.0, 0.1274], ["N", 0.6667, 0.1667, 0.1274], ["N", 0.8333, 0.5, 0.1274], ["N", 0.0, 0.8333, 0.1274], ["N", 1.0, 0.3333, 0.1274], ["Ga", 0.1667, 0.6667, 0.1702], ["Ga", 0.3333, 1.0, 0.1702], ["Ga", 0.1667, 0.1667, 0.1702], ["Ga", 0.3333, 0.5, 0.1702], ["Ga", 0.5, 0.8333, 0.1702], ["Ga", 0.5, 0.3333, 0.1702], ["Ga", 0.6667, 0.6667, 0.1702], ["Ga", 0.8333, 1.0, 0.1702], ["Ga", 0.6667, 0.1667, 0.1702], ["Ga", 0.8333, 0.5, 0.1702], ["Ga", 0.0, 0.8333, 0.1702], ["Ga", 1.0, 0.3333, 0.1702], ["N", 0.0, 0.5, 0.1842], ["N", 0.1667, 0.8333, 0.1842], ["N", 0.0, 0.0, 0.1842], ["N", 0.1667, 0.3333, 0.1842], ["N", 0.3333, 0.6667, 0.1842], ["N", 0.3333, 0.1667, 0.1842], ["N", 0.5, 0.5, 0.1842], ["N", 0.6667, 0.8333, 0.1842], ["N", 0.5, 0.0, 0.1842], ["N", 0.6667, 0.3333, 0.1842], ["N", 0.8333, 0.6667, 0.1842], ["N", 0.8333, 0.1667, 0.1842], ["Ga", 0.0, 0.5, 0.2269], ["Ga", 0.1667, 0.8333, 0.2269], ["Ga", 0.0, 0.0, 0.2269], ["Ga", 0.1667, 0.3333, 0.2269], ["Ga", 0.3333, 0.6667, 0.2269], ["Ga", 0.3333, 0.1667, 0.2269], ["Ga", 0.5, 0.5, 0.2269], ["Ga", 0.6667, 0.8333, 0.2269], ["Ga", 0.5, 0.0, 0.2269], ["Ga", 0.6667, 0.3333, 0.2269], ["Ga", 0.8333, 0.6667, 0.2269], ["Ga", 0.8333, 0.1667, 0.2269], ["N", 0.1667, 0.6667, 0.2409], ["N", 0.3333, 1.0, 0.2409], ["N", 0.1667, 0.1667, 0.2409], ["N", 0.3333, 0.5, 0.2409], ["N", 0.5, 0.8333, 0.2409], ["N", 0.5, 0.3333, 0.2409], ["N", 0.6667, 0.6667, 0.2409], ["N", 0.8333, 1.0, 0.2409], ["N", 0.6667, 0.1667, 0.2409], ["N", 0.8333, 0.5, 0.2409], ["N", 0.0, 0.8333, 0.2409], ["N", 1.0, 0.3333, 0.2409], ["H", 0.3333, 1.0, 0.2632], ["H", 0.1667, 0.1667, 0.2632], ["H", 0.3333, 0.5, 0.2632], ["H", 0.5, 0.8333, 0.2632], ["H", 0.6667, 0.6667, 0.2632], ["H", 0.6667, 0.1667, 0.2632], ["H", 0.8333, 0.5, 0.2632], ["H", 0.0, 0.8333, 0.2632], ["H", 1.0, 0.3333, 0.2632], ["Ta", 0.037, 0.0144, 0.7183], ["O", 0.1774, 0.0463, 0.7434], ["Ta", 0.3793, 0.109, 0.8179], ["N", 0.803, 0.6651, 0.7559], ["O", 0.4788, 0.6468, 0.8472], ["O", 0.382, 0.796, 0.7641], ["Ta", 0.3893, 0.1996, 0.7482], ["Ta", 0.0853, 0.7533, 0.8373], ["O", 0.4388, 0.5805, 0.7968], ["O", 0.5102, 0.014, 0.9596], ["O", 0.7851, 0.1406, 0.9549], ["O", 0.4195, 0.1622, 0.7081], ["O", 0.9218, 0.775, 0.8491], ["O", 0.4176, 0.2934, 0.8087], ["O", 0.6499, 0.1992, 0.9074], ["Be", 0.3922, 0.2685, 0.8784], ["O", 0.4087, 0.4021, 0.8628], ["O", 0.5305, 0.0793, 0.8205], ["Ta", 0.8606, 0.5097, 0.6725], ["O", 0.2097, 0.9388, 0.8157], ["O", 0.3397, 0.6544, 0.962], ["Be", 0.5065, 0.7793, 0.6671], ["O", 0.3762, 0.1408, 0.8592], ["O", 0.356, 0.6725, 0.6528], ["O", 0.8298, 0.6995, 0.9641], ["O", 0.8605, 0.2532, 0.7403], ["O", 0.0879, 0.7251, 0.7546], ["Be", 0.9705, 0.8289, 0.6656], ["Ta", 0.7511, 0.4996, 0.7377], ["Ta", 0.4805, 0.147, 0.9353], ["O", 0.1798, 0.6748, 0.8127], ["Be", 0.3332, 0.9879, 0.8767], ["O", 0.5682, 0.3618, 0.7516], ["O", 0.8549, 0.1319, 0.6537], ["Ta", 0.8291, 0.35, 0.9294], ["Ta", 0.8497, 0.0976, 0.7622], ["O", 0.3915, 0.2412, 0.9115], ["O", 0.1693, 0.3731, 0.6513], ["Ta", 0.4886, 0.4855, 0.8243], ["O", 0.9692, 0.124, 0.7921], ["O", 0.3442, 0.4717, 0.9171], ["O", 0.3928, 0.1988, 0.653], ["Be", 0.6551, 0.0781, 0.8905], ["Ta", 0.2074, 0.3743, 0.7341], ["O", 0.16, 0.8996, 0.8689], ["N", 0.6734, 0.4542, 0.6961], ["O", 0.9495, 0.3594, 0.8997], ["O", 0.9505, 0.0308, 0.8461], ["O", 0.8064, 0.9815, 0.699], ["O", 0.9786, 0.8319, 0.7016], ["O", 0.9595, 0.3843, 0.6871], ["Be", 0.9575, 0.4005, 0.7546], ["O", 0.9468, 0.6778, 0.8063], ["O", 0.144, 0.8873, 0.65], ["O", 0.65, 0.8456, 0.651], ["O", 0.526, 0.86, 0.6956], ["Ta", 0.2, 0.6622, 0.7723], ["O", 0.3572, 0.7135, 0.901], ["Be", 0.5496, 0.0006, 0.6831], ["O", 0.3714, 0.9845, 0.9106], ["Ta", 0.4824, 0.3597, 0.6815], ["Ta", 0.2123, 0.1796, 0.9389], ["O", 0.7358, 0.3555, 0.6493], ["O", 0.6045, 0.9477, 0.9113], ["O", 0.2905, 0.3035, 0.7593], ["N", 0.0437, 0.0058, 0.957], ["O", 0.9377, 0.589, 0.7104], ["Be", 0.9245, 0.9973, 0.8129], ["O", 0.8846, 0.9425, 0.749], ["Ta", 0.5337, 0.9795, 0.7811], ["O", 0.9478, 0.4427, 0.9608], ["O", 0.1313, 0.7947, 0.9616], ["N", 0.4264, 0.0792, 0.772], ["N", 0.0479, 0.5727, 0.6508], ["O", 0.3672, 0.384, 0.7073], ["O", 0.8777, 0.4751, 0.7638], ["O", 0.5216, 0.5273, 0.9637], ["O", 0.702, 0.0486, 0.8601], ["N", 0.0429, 0.2053, 0.72], ["O", 0.8222, 0.9268, 0.8907], ["Be", 0.6719, 0.8524, 0.9044], ["O", 0.6279, 0.8356, 0.9585], ["Be", 0.9328, 0.641, 0.7732], ["Ta", 0.2854, 0.0013, 0.6787], ["O", 0.6767, 0.5747, 0.8238], ["Be", 0.9248, 0.6216, 0.8935], ["Be", 0.4738, 0.7072, 0.8172], ["O", 0.8289, 0.5056, 0.9135], ["Be", 0.0614, 0.752, 0.718], ["N", 0.3384, 0.1477, 0.9619], ["Be", 0.6547, 0.9156, 0.7154], ["Be", 0.4299, 0.877, 0.8987], ["Ta", 0.8638, 0.1926, 0.6941], ["Be", 0.8276, 0.7133, 0.8196], ["O", 0.4508, 0.9911, 0.6573], ["O", 0.239, 0.5311, 0.7074], ["O", 0.7266, 0.1133, 0.7885], ["O", 0.6447, 0.3043, 0.957], ["Ta", 0.1746, 0.5227, 0.6695], ["O", 0.6754, 0.1323, 0.6962], ["O", 0.5817, 0.6951, 0.9054], ["Ta", 0.3573, 0.5659, 0.8817], ["O", 0.1832, 0.3012, 0.9608], ["O", 0.1698, 0.0808, 0.6862], ["O", 0.4277, 0.9243, 0.8653], ["Ta", 0.9985, 0.9367, 0.8771], ["Be", 0.8192, 0.0168, 0.8638], ["Be", 0.831, 0.8117, 0.7692], ["O", 0.9254, 0.9316, 0.6514], ["O", 0.021, 0.607, 0.8689], ["Be", 0.0457, 0.475, 0.8781], ["O", 0.1799, 0.4834, 0.8666], ["N", 0.1285, 0.4671, 0.7598], ["Ta", 0.474, 0.6341, 0.9415], ["O", 0.5242, 0.8633, 0.8139], ["O", 0.8369, 0.8453, 0.8018], ["O", 0.2202, 0.8531, 0.7039], ["O", 0.1201, 0.0894, 0.9001], ["O", 0.9556, 0.7751, 0.9049], ["Be", 0.8039, 0.9556, 0.6634], ["Ta", 0.992, 0.8185, 0.9459], ["Be", 0.5511, 0.9743, 0.8433], ["O", 0.8641, 0.6678, 0.6528], ["O", 0.6508, 0.9524, 0.7483], ["O", 0.5036, 0.485, 0.6521], ["Be", 0.6418, 0.9898, 0.9468]]}, "definitions": "The barrier for holes is the channel's valence edge less the insulator's, and that for electrons is the insulator's conduction edge less the channel's. By our own rule, the glass's valence edge passes over one filled level for every 20 anions, which in oxides usually puts it 0.2 to 0.7 eV under the highest, and with nitrogen can put it further. Its conduction edge passes over up to as many empty levels that are spread over fewer than ten atoms.", "run_times": ["r²SCAN and HSE06 on the channel's crystal (4 atoms): 11 s on 16 vCPUs (Intel Xeon).", "melt, quench and vibrations of the glass with PET-MAD, 6 runs (112 atoms): 2,240 to 4,378 s each on 4 vCPUs (AMD EPYC).", "r²SCAN relaxation of the glass in the DFT code, 6 runs (112 atoms): 217 to 335 s each on 16 vCPUs (Intel Xeon).", "levels of the glass in the DFT code, once with HSE06 and twice with dielectric-dependent PBE0, 6 runs (112 atoms): 156 to 356 s each on 16 vCPUs (AMD EPYC, Intel Xeon).", "melt and quench of the insulator on the channel with PET-MAD, 10 runs (294 atoms): 914 to 3,107 s each on 16 vCPUs (AMD EPYC, Intel Xeon).", "r²SCAN relaxation of the stack in the DFT code, 10 runs (384 atoms): 375 to 1,155 s each on 16 vCPUs (AMD EPYC, Intel Xeon)."]}